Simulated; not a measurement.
{"formula": "YbB6", "space_group": "Pm-3m", "property": "sound speeds, the Debye temperature, and rough estimates of the thermal conductivity", "method": {"name": "Christoffel's equation for sound, starting from the crystal as relaxed in LDA", "program": "dft", "run_in": "LDA", "by_quantity": ["Debye temperature, longitudinal speed of sound, transverse speed of sound: LDA, from the elastic constants"], "in_general": "The elastic constants, from strained cells in the ground state's own method, give the speeds and the Debye temperature. Cahill's model gives the conductivity of a glass, and Slack's formula a rough one for the crystal, with no scattering calculated and the anharmonicity guessed from Poisson's ratio. In our test on 51 measured crystals, with r²SCAN's elastic constants, Slack's was typically off by a factor of 2.6, either way. The ground state's own program gives the stresses. Our own scripts fit the elastic constants to them, and apply the published formulas."}, "structure": {"cell": {"a": 4.058}, "sites": [["Yb", "1a", 0, 0, 0], ["B", "6f", 0.2004, 0.5, 0.5]], "relaxed_in": "LDA", "starting_structure": "a calculated one from the Materials Project"}, "values": {"longitudinal_sound_speed_of_a_polycrystal_in_km/s": 6.86, "shear_sound_speed_of_a_polycrystal_in_km/s": 3.75, "Debye_mean_of_the_sound_speeds_in_km/s": 3.73, "highest_sound_speed_in_any_direction_in_km/s": 8.99, "lowest_sound_speed_in_any_direction_in_km/s": 2.41, "acoustic_impedance_of_a_polycrystal_in_MRayl": 40.6, "Debye_temperature_from_the_elastic_constants_in_K": 524, "least_lattice_thermal_conductivity_at_300_K_by_Cahill's_model_in_W/(m_K)": 1.4, "lattice_thermal_conductivity_at_300_K_by_Slack's_formula_in_W/(m_K)": null}, "notes_on_the_results": {"notes": ["Sound, from the elastic constants by the DFT code's LDA: in a polycrystal 6.86 km/s lengthwise and 3.75 in shear, from a bulk modulus of 168 GPa, a shear modulus of 82.9 GPa and a density of 5.91 g/cm³. Its acoustic impedance is 40.6 MRayl.", "The three waves' speeds in km/s are 8.99, 2.41 and 2.41 along a. Over all directions they range from 2.41 to 8.99.", "Debye temperature: 524 K, from a mean speed of 3.73 km/s, which is over the single crystal's directions and weights the slowest waves most.", "Cahill's model gives 1.40 W/(m K) at 300 K for the conductivity that its lattice would have as a glass, which is roughly the least that it could have.", "In LDA it is a metal, whose electrons carry and scatter heat, so Slack's estimate is left out."]}, "run_times": {"this_calculation": ["LDA relaxation in a fixed cell for the elastic constants, 2 runs (7 atoms, 17×17×17 k-mesh, 5 steps): 25 to 26 s each on 16 vCPUs (AMD EPYC)."]}}